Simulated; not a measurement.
{"formula": "AcOI", "space_group": "P4/nmm", "property": "electric field gradients and quadrupole couplings", "method": {"name": "r²SCAN+rVV10", "program": "dft", "known_error": "In our tests on 74 crystals, 83 quadrupole couplings of various elements lay typically 10% from the measured ones, and within 25% four times in five, though small ones can be far off."}, "notes": ["The gradients are for atoms at rest. Vzz is the tensor's principal value of largest size. A coupling is the size of eQVzz/h, for the isotope's tabulated quadrupole moment Q (Stone, IAEA, INDC(NDS)-0833, 2021).", "Spin–orbit coupling is left out, which can move the gradients at and beside I. In our tests it moved some heavy elements' by next to nothing, and Bi's in Bi₂Se₃ by over half.", "We haven't compared a gradient at Ac with measurement, so the known error doesn't cover it.", "The remaining notes are on the crystal's structure and ground state.", "The gap in r²SCAN+rVV10 is typically 20 to 30% too narrow, by our tests.", "With spin–orbit coupling a gap in r²SCAN+rVV10 is usually too narrow, so it needn't be nearer the real one than the gap without."], "values": {"sites": {"Ac": {"Vzz_1e21_V_per_m2": 26.4, "asymmetry": 0.0}, "O": {"Vzz_1e21_V_per_m2": 0.31, "asymmetry": 0.0, "isotope": "17O", "quadrupole_coupling_size_MHz": 0.191, "highest_NQR_line_MHz": 0.057}, "I": {"Vzz_1e21_V_per_m2": -3.85, "asymmetry": 0.0, "Vzz_axis": "along c", "isotope": "127I", "quadrupole_coupling_size_MHz": 64.1, "highest_NQR_line_MHz": 19.2}}}, "structure": {"origin_choice": 2, "cell": {"a": 4.304, "c": 9.017}, "sites": [["Ac", "2c", 0.25, 0.25, 0.1374], ["O", "2a", 0.75, 0.25, 0], ["I", "2c", 0.25, 0.25, 0.6569]], "relaxed_in": "r²SCAN+rVV10", "starting_structure": "a calculated one from the Alexandria database"}, "ground_state": {"method": "r²SCAN+rVV10", "program": "dft", "energy_above_hull_meV_per_atom": 0, "magnetic_order": "none"}, "notes_on_the_results": {"notes": ["By Löwdin's projections, I's p orbital along the axis of Vzz holds 1.77 electrons, and the two across it 1.74 each on average. These counts move charge from anions to cations, so they compare only between sites with like neighbours, and to about 0.03 electron. In our tests an imbalance of under 0.2 electron followed the gradient poorly."]}, "run_times": {"this_property": ["r²SCAN+rVV10 single point with electric field gradients (6 atoms, 216 k-points): 20 s on 4 vCPUs (Intel Xeon).", "r²SCAN+rVV10 single point (6 atoms, 216 k-points): 24 s on 4 vCPUs (Intel Xeon).", "Together these used 2.9 vCPU-minutes."]}}